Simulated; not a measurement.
{"formula": "CuCoIrO6", "space_group": "P31c", "property": "relaxed structure and formation energy", "method": {"name": "r²SCAN+U (U = 2.3 eV on Co)", "program": "Our DFT code, and our DFT code for spin–orbit coupling, in r²SCAN's locally collinear form", "known_error": "On oxides and halides with a U in our tests, it missed measured formation enthalpies by 0.03 eV per atom and volumes by 1% on average. Its competing phases and elements may have used any of our builds. Put on one zero, their energies agreed within 0.13 meV per atom in nine of ten, but about one magnetic run in fifty ended in another state."}, "notes": ["A learned potential took the relaxation's first steps, and DFT finished it. No distortion of lower symmetry was looked for, except any that an order of spins or orbitals brings, so the crystal may be unstable against one.", "The values with spin–orbit coupling rest on a further run, with no atom moved and the spins started along c. All the others leave it out. In our tests on six compounds, our DFT code and VASP differed by 0.01 eV per atom on average in the coupling's effect on the formation energy.", "The hull is built from a list of measured and predicted phases of these elements, in the same method. Most of those were relaxed by a learned potential and then loosely by DFT, which in a few left the potential's cell as it was.", "The energies of the metals with a U, and of O₂, F₂ and Cl₂, each have a shift that is fitted to measured formation enthalpies.", "A label such as O1 counts that element's sites, in the structure's order.", "The formation energy is relative to fcc Cu, Co's fitted energy, fcc Ir and O₂'s fitted energy.", "Our list of phases has no other structure of this formula, so none was compared.", "r²SCAN binds monovalent Cu in oxides too weakly against divalent Cu and the metal, by about 0.1 eV for each Cu atom in our test against measurement. So it makes Cu₂O unstable against CuO and Cu, though the real one is stable.", "Its two gaps alone don't show whether spin–orbit coupling has inverted the bands.", "With spin–orbit coupling a gap in r²SCAN+U is usually too narrow, unless the bands are inverted, so it needn't be nearer the real one than the gap without.", "The magnetic orders were compared without spin–orbit coupling, which is strong on Ir, and can change which is lowest.", "r²SCAN+U can choose the wrong magnetic order, or give one to a crystal that really has none."], "caution": "Some of these results are doubtful; see the notes after them.", "structure": {"cell": {"a": 4.893, "c": 8.507}, "sites": [["Cu", "2a", 0, 0, 0], ["Co", "2b", "1/3", "2/3", 0.2351], ["Ir", "2b", "1/3", "2/3", 0.7406], ["O", "6c", 0.0047, 0.3589, 0.1117], ["O", "6c", 0.0056, 0.6553, 0.3562]], "relaxed_in": "r²SCAN+U (U = 2.3 eV on Co)", "before_relaxation": {"source": "a calculated one from the Alexandria database", "space_group": "P-31c", "cell": {"a": 4.946, "c": 8.644}, "sites": [["Cu", "2b", 0, 0, 0], ["Co", "2c", "1/3", "2/3", 0.25], ["Ir", "2d", "2/3", "1/3", 0.25], ["O", "12i", 0.005, 0.3594, 0.1282]]}}, "values": {"formation_energy_eV_per_atom": -0.802, "energy_above_hull_meV_per_atom": 104, "band_gap_eV": 0.25, "gap_is_direct": false, "least_direct_gap_eV": 0.3, "density_g_per_cm3": 7.73, "volume_Å3_per_atom": 9.8, "magnetic_order": "antiferromagnetic", "kind_of_order_is_decided_in_this_method": true, "net_moment_μB_per_formula_unit": 0.0, "formation_energy_with_spin_orbit_eV_per_atom": -0.813, "band_gap_with_spin_orbit_eV": 0.09, "dimensions_of_bonding": 3, "is_polar": true, "nearest_neighbours_Å": {"Co–O": 1.88, "Ir–O": 1.89, "Cu–O": 1.99}, "neighbours": {"Cu": "6 O (3 at 1.99 and 3 at 2.10 Å) [CuO₆ octahedron, angles 85 to 99°]", "Co": "6 O at 1.88 Å [CoO₆ octahedron, angles 85 to 93°]", "Ir": "6 O (3 at 1.89 and 3 at 1.94 Å) [IrO₆ octahedron, angles 83 to 95°]", "O1": "1 Co at 1.88 Å, 1 Ir at 1.94 Å and 1 Cu at 1.99 Å", "O2": "1 Co at 1.88 Å, 1 Ir at 1.89 Å and 1 Cu at 2.10 Å"}, "shortest_distances_of_other_pairs_Å": {"Co–Ir": 2.83, "Cu–Co": 3.46, "Cu–Ir": 3.49}, "lowest_mixture_of_other_formulas": [{"formula": "CuIr2O6", "space_group": "P4_2/mnm", "share_of_atoms": 0.5, "formation_energy_eV_per_atom": -0.938, "structure_is_by_analogy": true}, {"formula": "Co3O4", "space_group": "Fd-3m", "share_of_atoms": 0.259, "formation_energy_eV_per_atom": -1.309, "structure_is_from": "the Materials Project"}, {"formula": "Cu3O4", "space_group": "P2_1/c", "share_of_atoms": 0.13, "formation_energy_eV_per_atom": -0.753, "structure_is_by_analogy": true}, {"formula": "O2", "share_of_atoms": 0.111}], "energy_above_that_mixture_meV_per_atom": 104}, "notes_on_the_results": {"notes": ["One compound that might be among its lowest competing phases, Cu₅Co₁₉O₃₂ (structure by analogy, space group R3m, with 56 atoms in its primitive cell), went uncalculated, so the energy above the hull may be too low.", "The crystal's relaxation began in space group P-31c with 18 atoms in the primitive cell, and didn't keep that symmetry.", "Through its 6 O, Cu shares corners with 6 Co and 6 Ir. Through its 6 O, Co shares edges with 3 Ir, and corners with 6 Cu. Through its 6 O, Ir shares edges with 3 Co, and corners with 6 Cu.", "Against the structure on which the magnetic orders were first compared, the lowest one's relaxation shifts atoms by up to 0.11 Å.", "Occupations of the d shells' natural orbitals, out of 1 for each spin, with U = 2.3 eV on Co: Co, majority 0.99, 0.97 × 2, 0.36 × 2 and minority 0.97 × 2, 0.96, 0.35 × 2.", "The band gap is indirect, from a point near k = (0.36, 0.15, 0.19) to L. The least direct gap lies at a point near k = (0.36, 0.18, 0.05). Here k is in the reciprocal axes of the conventional cell.", "The crystal has moments on Cu and Ir, which have no U, and in our tests on such compounds so narrow a gap in r²SCAN+U was typically a seventh of HSE06's.", "That build's U acts on slightly different orbitals, and its runs started from the ground state's moments, but not from its filling of the orbitals. The two runs' gaps are 0.09 eV with the coupling and 0.26 eV without it. The gap with the coupling is given as it stands, so its difference from the ground state's own gap includes the change of PAW data.", "With spin–orbit coupling, Ir's spin density can point many ways within each atom, and r²SCAN has no unique form for that. The run with it takes the locally collinear form, which follows the spin's direction at each point. The gap and Ir's spin can depend strongly on that choice, and on the code. The projected form, which is our DFT code's default and takes only the spin along one axis, tends to give narrower gaps, and the multicollinear form wider ones. None is known to be the most accurate. We haven't tested this form's energies or densities of states against another code."]}, "run_times": {"relaxation_and_ground_state": ["The learned potential PET-OMat, first guess at the structure, which DFT may not use (18 atoms): 7 s on 4 vCPUs (AMD EPYC).", "Our DFT code, r²SCAN+U single point, 13 runs (18 atoms): from 24 s (196 k-points, light settings) to 2.2 min (75 k-points, spin-polarised) on 4 vCPUs (Intel Xeon), summing to 16 min.", "Our DFT code, r²SCAN+U single point, 36 runs (spin-polarised): from 10 s (18 atoms, 196 k-points, light settings) to 2.4 min (36 atoms, 96 k-points, light settings) on 16 vCPUs (Intel Xeon), summing to 28 min.", "Our DFT code, r²SCAN+U search for the lowest filling of the orbitals, 2 runs (18 atoms, 18 k-points, spin-polarised, light settings): 7.0 to 17 min each on 4 vCPUs (Intel Xeon).", "Our DFT code, r²SCAN+U relaxation, 6 runs (18 atoms, spin-polarised): from 30 s (320 k-points, 6 steps) to 6.7 min (243 k-points, 11 steps) on 16 vCPUs (Intel Xeon), summing to 12 min.", "Our DFT code, r²SCAN+U single point, 5 runs (18 atoms, 196 k-points, spin-polarised, light settings): 26 s to 3.3 min each on 16 vCPUs (Intel Xeon), summing to 8.8 min.", "Our DFT code, r²SCAN+U relaxation (18 atoms, 243 k-points, spin-polarised, 13 steps): 28 min on 32 vCPUs (Intel Xeon).", "Our DFT code, r²SCAN+U single point with band energies, 2 runs (18 atoms, 243 k-points, spin-polarised): 39 s (bands at 75 k-points) and 68 s (bands at 174 k-points) on 16 vCPUs (Intel Xeon).", "Our DFT code, r²SCAN+U single point with band energies (18 atoms, 75 k-points, bands at 17 k-points, spin-polarised): 3.1 min on 4 vCPUs (Intel Xeon).", "Our DFT code, r²SCAN+U+SOC single point with band energies (18 atoms, 75 k-points, bands at 17 k-points, with a search for the band edges over many further k-points): 10 min on 4 vCPUs (Intel Xeon).", "Together these used 32 vCPU-hours."]}}